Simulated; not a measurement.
{"formula": "CdCN2", "space_group": "R-3m", "property": "quasiparticle band gap", "method": {"name": "G₀W₀ from r²SCAN, without phonons or spin–orbit coupling, but for the values that name the coupling", "program": "dft", "known_error": "In our tests on 44 semiconductors without heavy atoms, none an oxide, G₀W₀ from r²SCAN missed the measured band gap by 0.15 eV on average, and was more often too wide."}, "notes": ["G₀W₀ from r²SCAN falls short by 0.4 eV in AgI, 0.5 in ZnO and, at worst, 1.35 in CdF₂.", "For the gap with spin–orbit coupling, each band edge is moved as the coupling moves it in r²SCAN.", "Excitons absorb light below this gap: by some tens of meV in a covalent semiconductor, by up to several tenths of an eV in an oxide, and by 1 to 4 eV where molecular ions or separate groups, such as NO₂⁻ or VO₄³⁻, hold them.", "The DFT code gives the quasiparticle levels, and our own scripts extrapolate them in plane waves and k-points and interpolate them onto a denser mesh of k-points.", "Coordinates of k are in the reciprocal axes of the conventional cell."], "caution": "Some of these results are doubtful; see the notes after them.", "values": {"band_gap_eV": 4.18, "gap_type": "direct, or nearly so", "valence_top_at": "Γ", "conduction_bottom_at": "Γ", "least_direct_gap_eV": 4.18, "numerical_error_eV": 0.06, "quasiparticle_weight_at_valence_top": 0.79, "quasiparticle_weight_at_conduction_bottom": 0.83, "gap_between_the_same_states_in_r²SCAN_eV": 2.78, "gap_between_the_same_states_with_bare_exchange_eV": 10.3, "band_gap_with_spin_orbit_eV": 4.16, "least_direct_gap_with_spin_orbit_eV": 4.16}, "structure": {"cell": {"a": 3.547, "c": 14.549}, "sites": [["Cd", "3a", 0, 0, 0], ["C", "3b", 0, 0, 0.5], ["N", "6c", 0, 0, 0.4156]], "relaxed_in": "r²SCAN", "starting_structure": "a measured one from the Crystallography Open Database"}, "ground_state": {"method": "r²SCAN", "program": "dft", "energy_above_hull_meV_per_atom": 0, "band_gap_eV": 2.78, "magnetic_order": "none"}, "notes_on_the_results": {"notes": ["Other k-points, in another valley or along a flat band, lie so near an edge in energy that whether the gap is direct is too close to tell. Taken at face value, the valence band is about as high at the zone-boundary point k = (0, 0.5, 1) as at Γ.", "On 128 k-points, with the screening and the empty bands cut off at 100 eV, G₀W₀'s gap is an unconverged 3.81 eV. Extrapolating the mesh, from 64 and 128 points, changes that by −0.01 eV. Extrapolating the basis, by runs with harder PAW files and cutoffs of up to 400 eV on a coarser mesh, and by a remainder that is fitted to higher cutoffs in small cells, changes it by +0.37 eV. The numerical error is about ±0.06 eV, mostly from the basis.", "Spin–orbit coupling changes r²SCAN's gap by under 0.02 eV."]}, "run_times": {"this_property": ["G₀W₀@r²SCAN quasiparticle energies with their ground state, 6 runs (4 atoms): from 4 s (16 k-points, 137 bands, 100 eV screening cutoff) to 14 s (16 k-points, 977 bands, 400 eV screening cutoff) on 4 vCPUs (AMD EPYC), summing to 50 s.", "r²SCAN single point with band energies (4 atoms, 196 k-points, bands at 21 k-points): 7 s on 4 vCPUs (AMD EPYC).", "r²SCAN+SOC single point with band energies (4 atoms, 196 k-points, with a search for the band edges over many further k-points): 8 s on 4 vCPUs (AMD EPYC).", "Together these used 4.3 vCPU-minutes."]}}